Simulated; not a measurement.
{"formula": "Mn2Pd3In", "space_group": "Cmmm", "property": "magnetic moments under pressure", "method": {"name": "r²SCAN, from cells of slightly less and more volume with the shape and atoms relaxed, at 0 K", "program": "dft", "known_error": "In our tests of r²SCAN on three strongly magnetic metals, the net moment's fall with pressure was within 12% of the measured one in two of them, but three times too small in YFe₂, and in 29 crystals whose d ln m/d ln V was 1 or more, another meta-GGA found no magnetic order in half, and typically differed by a factor of two in the rest."}, "notes": ["r²SCAN can give V, Cr or Mn moments that are too large, or that the real metal lacks, and may then make it far too soft. In one test, on ten metals in which a third or more of the atoms were of those elements and had at least 1 μB, three bulk moduli were 24 to 43% below the measured ones, and the rest within 18%.", "The remaining notes are on the crystal's structure and ground state.", "r²SCAN can give a metal moments that are too large, or that the real one lacks, and can choose the wrong order.", "r²SCAN's large moments on Mn made several metals' volumes over 5% too large in our tests."], "structure": {"cell": {"a": 4.109, "b": 12.45, "c": 3.681}, "sites": [["Mn", "4i", 0, 0.3273, 0], ["Pd", "2c", 0.5, 0, 0.5], ["Pd", "4j", 0, 0.1699, 0.5], ["In", "2a", 0, 0, 0]], "relaxed_in": "r²SCAN", "starting_structure": "a calculated one from the Alexandria database"}, "values": {"log_moment_slope_with_log_volume": 0.36, "hydrostatic_bulk_modulus_GPa": 136}, "ground_state": {"method": "r²SCAN", "program": "dft", "energy_above_hull_meV_per_atom": 23, "magnetic_order": "antiferromagnetic"}, "notes_on_the_results": {"notes": ["With 2% less and more volume (steps of 0.02 in ln V), and the shape and atoms relaxed, in the same magnetic order, the pressure changes by +2.85 and −2.58 GPa, which is a bulk modulus of 136 GPa. Each 1% of volume changes a by 0.39%, b by 0.41% and c by 0.20%.", "The integral of the spin density's size, which is 1.52 μB per atom, changes by −0.75% when squeezed and by +0.71% when stretched, so d ln m/d ln V is 0.36."]}, "run_times": {"this_property": ["r²SCAN relaxation in a fixed cell, 6 runs (6 atoms, 864 k-points, spin-polarised): from 13 s (1 step) to 34 s (3 steps) on 16 vCPUs, summing to 2.2 min."]}}